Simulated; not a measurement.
{"formula": "NaFe(SeO3)2", "space_group": "Pnma", "property": "orbital make-up of the electronic states", "method": {"name": "r²SCAN+U (U = 2.5 eV on Fe), with Löwdin's projections of the states", "program": "our DFT code", "known_error": "In our tests on eleven compounds of Cr to Ni, VASP's U, which acts on other orbitals than our DFT code's, gave the d states 1 to 9 points more of the valence edge, in one made the lowest empty state another band's, and moved the d states' centre up by up to 0.4 eV and the anion's p down by up to 0.6 in the five where those were compared, while another choice of orbitals often changes a share by 10 to 60% of itself."}, "notes": ["Our DFT code projects the states on free atoms' orbitals, made orthogonal by Löwdin's method, and our own script averages over energy, so counts and shares are approximate.", "A shell's centre is the mean energy of the middle 80% of its filled states, over all its element's atoms, and its marks are the means around their 10% and 90% points. Its count includes its share of the bonds, so a formally empty shell has one too.", "What a shell has below the lowest energy that is counted, as in the 2s bands of N, O and F, is left out, so its count can be short.", "Energies are from the valence-band top, and states are counted down to −12 eV. A shell may have gaps between its marks, so its centre is a mean and needn't be a level. Weight in a distant band can pull a mark far out, and the centre too.", "The U lowers the filled states of the shell that it acts on and raises the empty ones, so these figures depend on its size.", "The shares of the highest filled and the lowest empty state are means over any states that are degenerate with them. Those within 0.3 eV can differ, since a flatter band nearby can outweigh that state.", "The rest of the states lies in shells that aren't named, such as most elements' outer s, or in no orbital, as between the atoms. Most metals' empty p shells aren't projected on, so their neighbours' counts and shares take in part of that weight.", "These states are calculated without spin–orbit coupling, which would split Se 4p.", "The remaining notes are on the crystal's structure and ground state.", "In our tests on oxides, the gap in r²SCAN with a U missed measured ones by 0.5 eV on average, and was about as often too wide as too narrow.", "r²SCAN+U can choose the wrong magnetic order, or give one to a crystal that really has none."], "values": {"filled_shells": {"Fe 3d": {"electrons_per_atom": 5.6, "centre_eV": -5.86, "lower_mark_eV": -7.3, "upper_mark_eV": -2.0}, "Se 4p": {"electrons_per_atom": 2.1, "centre_eV": -4.89, "lower_mark_eV": -6.9, "upper_mark_eV": -1.2}, "O 2p": {"electrons_per_atom": 5.0, "centre_eV": -2.77, "lower_mark_eV": -6.6, "upper_mark_eV": -0.6}}, "shares_within_0.3_eV_of_the_valence_band_top_percent": {"O 2p": 74, "Se 4p": 10, "Fe 3d": 4, "the rest": 12}, "shares_within_0.3_eV_of_the_conduction_band_bottom_percent": {"Fe 3d": 89, "O 2p": 7, "Se 4p": 3, "the rest": 2}, "shares_of_the_highest_filled_state_percent": {"O 2p": 73, "Se 4p": 13, "Fe 3d": 1, "the rest": 14}, "shares_of_the_lowest_empty_state_percent": {"Fe 3d": 91, "O 2p": 3, "Se 4p": 3, "the rest": 2}}, "structure": {"cell": {"a": 12.56, "b": 5.383, "c": 7.939}, "sites": [["Na", "4c", 0.1104, 0.25, 0.0129], ["Fe", "4c", 0.3994, 0.25, 0.201], ["Se", "4c", 0.2075, 0.25, 0.4927], ["Se", "4c", 0.4315, 0.25, 0.7883], ["O", "4c", 0.3386, 0.25, 0.4374], ["O", "4c", 0.4795, 0.25, 0.9878], ["O", "8d", -0.0005, 0.0086, 0.8002], ["O", "8d", 0.2111, 0.0022, 0.6268]], "relaxed_in": "r²SCAN+U (U = 2.5 eV on Fe)", "starting_structure": "a calculated one from the Materials Project"}, "ground_state": {"method": "r²SCAN+U", "program": "our DFT code", "energy_above_hull_meV_per_atom": 0, "magnetic_order": "antiferromagnetic"}, "run_times": {"this_property": ["Our DFT code, r²SCAN+U single point with density of states (40 atoms, 60 k-points, 385-point k-mesh for the density of states, spin-polarised): 7.1 min on 16 vCPUs (AMD EPYC)."]}}